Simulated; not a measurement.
{"formula": "C17H12ClNO", "space_group": "P-1", "property": "band gap under pressure", "method": {"name": "r²SCAN+rVV10, from cells of slightly less and more volume with the shape and atoms relaxed, at 0 K", "program": "dft", "known_error": "In our tests of r²SCAN on nine mostly stiff crystals without moments, the gap's dE/d ln V was on average 1.0 eV from the measured one and its dE/dP 7 meV per GPa, though a soft crystal's error per GPa can be many times that."}, "notes": ["Its molecules, chains or layers are only weakly bound to one another, so the modulus, and any slope per GPa, is rough.", "The remaining notes are on the crystal's structure and ground state.", "In a crystal of molecules, the gap in r²SCAN+rVV10 was typically 35 to 45% narrower than by G₀W₀ in our tests."], "caution": "Some of these results are doubtful; see the notes after them.", "structure": {"cell": {"a": 7.114, "b": 8.694, "c": 10.382, "alpha": 93.39, "beta": 95.69, "gamma": 88.73}, "sites": [["C", "2i", 0.0132, 0.2532, 0.0617], ["C", "2i", 0.0336, 0.7374, 0.0731], ["C", "2i", 0.0688, 0.3277, 0.3431], ["C", "2i", 0.0811, 0.3443, 0.857], ["C", "2i", 0.108, 0.3267, 0.4767], ["C", "2i", 0.1697, 0.3269, 0.1221], ["C", "2i", 0.2056, 0.8122, 0.1356], ["C", "2i", 0.2147, 0.8747, 0.2635], ["C", "2i", 0.2163, 0.3287, 0.2632], ["C", "2i", 0.2462, 0.418, 0.9174], ["C", "2i", 0.294, 0.3278, 0.5328], ["C", "2i", 0.3641, 0.822, 0.0673], ["C", "2i", 0.3769, 0.9451, 0.3217], ["C", "2i", 0.4029, 0.3309, 0.3199], ["C", "2i", 0.4405, 0.3294, 0.4536], ["C", "2i", 0.4673, 0.0485, 0.7486], ["C", "2i", 0.4721, 0.109, 0.8754], ["H", "2i", -0.0084, 0.3291, 0.5368], ["H", "2i", 0.0468, 0.3596, 0.7547], ["H", "2i", 0.0765, 0.6667, 0.6995], ["H", "2i", 0.0714, 0.8132, 0.8817], ["H", "2i", 0.0917, 0.8724, 0.3171], ["H", "2i", 0.3253, 0.3313, 0.6373], ["H", "2i", 0.3492, 0.1024, 0.9283], ["H", "2i", 0.3617, 0.7711, 0.9692], ["H", "2i", 0.3806, 0.9963, 0.4194], ["H", "2i", 0.4058, 0.4544, 0.0914], ["H", "2i", 0.4143, 0.6694, 0.5034], ["H", "2i", 0.4809, 0.6671, 0.7398], ["O", "2i", 0.3556, 0.4939, 0.8595], ["N", "2i", 0.2825, 0.4033, 0.0497], ["Cl", "2i", 0.2603, 0.9637, 0.6773]], "relaxed_in": "r²SCAN+rVV10", "starting_structure": "a measured one from the Crystallography Open Database"}, "values": {"gap_slope_with_pressure_meV_per_GPa": -63.6, "gap_slope_with_log_volume_eV": 0.69, "least_direct_gap_slope_with_log_volume_eV": 0.54, "hydrostatic_bulk_modulus_GPa": 10.9}, "ground_state": {"method": "r²SCAN+rVV10", "program": "dft", "energy_above_hull_meV_per_atom": 215, "band_gap_eV": 2.65, "magnetic_order": "none"}, "notes_on_the_results": {"notes": ["With 2% less and more volume (steps of 0.02 in ln V), and the shape and atoms relaxed, the pressure changes by +0.24 and −0.20 GPa, which is a bulk modulus of 10.9 GPa. Each 1% of volume changes a by 0.26%, b by 0.57% and c by 0.16%, and the angles too.", "The r²SCAN+rVV10 gap changes by −14 meV when squeezed and by +14 meV when stretched, so dE/d ln V is 0.69 eV and dE/dP is −63.6 meV per GPa.", "The least direct gap changes by −11 meV when squeezed and by +11 meV when stretched, so its dE/d ln V is 0.54 eV and its dE/dP is −49.1 meV per GPa.", "A slope of under 1 eV in the volume is within the method's error, so even its sign is unsure.", "The remaining notes are on the crystal's structure and ground state.", "Its volume ends 7% smaller than in the measured structure from which it began. The calculation leaves out thermal and zero-point expansion."]}, "run_times": {"this_property": ["r²SCAN+rVV10 relaxation in a fixed cell, 11 runs (64 atoms, 72 k-points): from 35 s (1 step) to 5.5 min (7 steps) on 16 vCPUs (Intel Xeon), summing to 24 min.", "r²SCAN+rVV10 single point with band energies, 3 runs (64 atoms, 18 k-points): from 21 s (bands at 39 k-points) to 86 s (bands at 40 k-points) on 16 vCPUs (Intel Xeon), summing to 2.2 min.", "Together these used 7.1 vCPU-hours."]}}